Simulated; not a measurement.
{"formula": "Pd12CuBi3", "space_group": "P4/mmm", "property": "optical response and colour of a metal", "method": {"name": "r²SCAN", "program": "dft", "known_error": "In our tests on 21 metals, its reflectance near 633 nm missed the measured one by 4 percentage points in the median, but by 19 to 28 in copper, TiN and AuAl₂, and in an earlier test by 38 in VN."}, "notes": ["The spectrum is that of independent particles, without local fields or spin–orbit coupling. The free electrons' damping isn't calculated, but taken as 0.1 eV. The transitions between bands are smeared by 0.1 eV, and their lifetimes, which would smooth peaks and dips, are left out.", "A reflectance is a flat surface's at normal incidence, and the colour is that of its mirror reflection in daylight. They and ε are means over polarisations. The film is free-standing and has that mean ε, and the sunlight is AM1.5G. The sphere is far smaller than the wavelength, and a value for a range is a mean over photon energy. The dip is the lowest clear local minimum from 390 to 750 nm, and its place is only rough.", "The lowest plasmon is taken as the first energy at which ε₁ rises through zero with an ε₂ under 2, or under 5 if that zero is sharp."], "structure": {"cell": {"a": 4.056, "c": 16.011}, "sites": [["Pd", "1a", 0, 0, 0], ["Pd", "1b", 0, 0, 0.5], ["Pd", "2g", 0, 0, 0.2477], ["Pd", "4i", 0, 0.5, 0.1124], ["Pd", "4i", 0, 0.5, 0.3718], ["Cu", "1c", 0.5, 0.5, 0], ["Bi", "1d", 0.5, 0.5, 0.5], ["Bi", "2h", 0.5, 0.5, 0.2324]], "relaxed_in": "r²SCAN", "starting_structure": "a calculated one from the Alexandria database"}, "values": {"unscreened_plasma_energy_of_free_electrons_eV": 2.14, "least_unscreened_plasma_energy_over_polarisations_eV": 1.79, "polarisation_of_plasmon_and_onset": "across c", "lowest_plasmon_eV": null, "interband_onset_eV": null, "reflectance_percent": {"450 nm": 64, "550 nm": 67, "633 nm": 65, "650 nm": 65}, "permittivity_at_633_nm": {"ε1": -6.2, "ε2": 35}, "dip_in_reflectance": {"wavelength_nm": 740, "reflectance_percent": 63}, "interband_ε2": {"0.5 eV": 61, "0.75 eV": 65, "1 eV": 56, "1.25 eV": 53, "1.5 eV": 39, "2 eV": 34, "3 eV": 12, "5 eV": 6.3}, "plasmonic_quality_−ε1/ε2_at_633_nm": 0.17, "colour_CIELAB": {"L*": 85, "a*": -1, "b*": 2, "C*": 2}, "sunlight_absorbed_by_an_opaque_piece_percent": 35, "daylight_through_a_10_nm_film_percent": 15, "width_of_hyperbolic_range_eV": 0.0, "absorption_of_a_small_sphere_in_water_um2_per_um3": {"400 to 700 nm": 12, "700 to 1350 nm": 3.2}, "mean_interband_ε2_from_800_to_2500_nm": 56}, "ground_state": {"method": "r²SCAN", "program": "dft", "energy_above_hull_meV_per_atom": 10, "magnetic_order": "none"}, "notes_on_the_results": {"notes": ["The free electrons' plasma energy is 2.14 eV (2.3 across c and 1.8 along c). The plasmon is given for light polarised across c, where the crystal conducts best. That polarisation's ε₁ first rises through zero at 0.26 eV, but with an ε₂ of 91 that is too damped to count as a plasmon. That polarisation has no plasmon up to 24 eV.", "For light polarised across c, the ε₂ of the transitions between bands is already over 1 at 0.3 eV, the lowest energy that is looked at, so no onset is given.", "At 633 nm, depending on the polarisation, it reflects 66% across c and 64% along c, a contrast of 2 points.", "The absorption of a small sphere of it in water has no strong, clear peak between 0.5 and 5 eV, but rises to 74 μm² per μm³ by 5 eV. The sphere's plasmon needs ε₁ near −3.5 and a small ε₂.", "From 1.51 eV to 1.76 eV, ε₁ is negative for one polarisation and positive for another, and that is the widest of several such stretches. But to count as hyperbolic it has to be larger in size than ε₂ in both, and no such range is 0.05 eV wide. Within that stretch it comes nearest at 1.64 eV, where ε is 1.5 + 37i across c and −4.5 + 32i along c."]}, "run_times": {"this_property": ["r²SCAN single point with independent-particle optics (16 atoms, 256 k-points, 128-point k-mesh for the optics, 282 bands, k·p interpolation between the k-points): 5.2 min on 4 vCPUs (Intel Xeon)."]}}